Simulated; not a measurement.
{"formula": "Y3Sc", "space_group": "Imm2", "property": "a calculation that gave no result", "of": {"calculation": "magnetocrystalline anisotropy", "settings": {"functional": "r2SCAN", "self-consistent": false}}, "method": {"name": "magnetocrystalline anisotropy, for the crystal as relaxed in r²SCAN", "program": "dft"}, "notes": ["The remaining notes are on the crystal's structure and ground state.", "r²SCAN can give a metal moments that are too large, or that the real one lacks, and can choose the wrong order."], "caution": "The crystal's structure or ground state is in some doubt; see the notes after the results.", "structure": {"cell": {"a": 3.566, "b": 11.485, "c": 6.151}, "sites": [["Y", "2a", 0, 0, 0], ["Y", "4d", 0, 0.2447, 0.3401], ["Sc", "2b", 0, 0.5, 0.0091]], "relaxed_in": "r²SCAN", "starting_structure": "a calculated one from the Alexandria database"}, "ground_state": {"method": "r²SCAN", "program": "dft", "energy_above_hull_meV_per_atom": 35, "magnetic_order": "ferromagnetic"}, "notes_on_the_results": {"notes": ["The anisotropy is not settled, since the spins' response to spin–orbit coupling could not be solved.", "The remaining notes are on the crystal's structure and ground state.", "Another structure of this formula, one built by analogy with a form of Ho₃Sc, in space group P6_3/mmc, lies 12 meV per atom below the crystal."]}, "run_times": {"this_calculation": ["r²SCAN single point with force-theorem magnetic anisotropy, stopped by an error (4 atoms, 384 k-points, spin-polarised): 33 s on 16 vCPUs (AMD EPYC)."]}}